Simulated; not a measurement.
{"formula": "PtSnSe", "space_group": "Pca2_1", "property": "Raman spectrum", "method": {"name": "harmonic modes at Γ, from force constants, Born charges and Raman tensors by perturbation theory in r²SCAN, with Placzek's formula for a powder's areas at 532 nm and 300 K, off resonance", "program": "The DFT code, with our own scripts for the modes, their symmetries and their areas", "known_error": "In our tests on 40 insulators, half of 110 measured Raman lines were met within 1.4%, and nine in ten within 7%."}, "notes": ["Strongest means of largest area. Widths aren't calculated, and a narrow line may stand taller.", "Only a few kinds of bond are examined in naming a mode's motion, so it may also stretch others.", "Polar modes are given at their transverse frequencies, with only the Raman area that is scattered within about 15 cm⁻¹ of those. Their longitudinal and oblique waves scatter at other frequencies, and are left out of the lines, the total and the shares.", "Stability away from Γ wasn't calculated.", "The values leave out spin–orbit coupling."], "caution": "Some of these results are doubtful; see the notes after them.", "values": {"lines_allowed_by_symmetry": 33, "strongest_line_cm-1": null, "strongest_line_percent_of_area": null, "strongest_line_efficiency_1e-9_per_cm_per_sr": null, "total_efficiency_1e-9_per_cm_per_sr": null, "lines": [{"frequency_cm-1": 82, "symmetry": "B2", "area_percent_of_strongest": null, "kinetic_energy_and_motion": "Pt 50%, Sn 38%"}, {"frequency_cm-1": 82, "symmetry": "A1", "area_percent_of_strongest": null, "kinetic_energy_and_motion": "Pt 50%, Sn 37%"}, {"frequency_cm-1": 84, "symmetry": "B1", "area_percent_of_strongest": null, "kinetic_energy_and_motion": "Pt 49%, Sn 36%, Se 15%"}, {"frequency_cm-1": 85, "symmetry": "A2", "area_percent_of_strongest": null, "kinetic_energy_and_motion": "Sn 44%, Pt 39%, Se 16%"}, {"frequency_cm-1": 91, "symmetry": "A2", "area_percent_of_strongest": null, "kinetic_energy_and_motion": "Pt 65%, Sn 29%"}, {"frequency_cm-1": 94, "symmetry": "A2", "area_percent_of_strongest": null, "kinetic_energy_and_motion": "Pt 67%, Sn 24%"}, {"frequency_cm-1": 118, "symmetry": "A1", "area_percent_of_strongest": null, "kinetic_energy_and_motion": "Pt 53%, Sn 41%"}, {"frequency_cm-1": 122, "symmetry": "B2", "area_percent_of_strongest": null, "kinetic_energy_and_motion": "Pt 71%, Sn 24%"}, {"frequency_cm-1": 123, "symmetry": "B1", "area_percent_of_strongest": null, "kinetic_energy_and_motion": "Pt 78%, Sn 19%"}, {"frequency_cm-1": 140, "symmetry": "A2", "area_percent_of_strongest": null, "kinetic_energy_and_motion": "Pt 61%, Sn 31%"}, {"frequency_cm-1": 143, "symmetry": "B2", "area_percent_of_strongest": null, "kinetic_energy_and_motion": "Pt 58%, Sn 33%"}, {"frequency_cm-1": 143, "symmetry": "A1", "area_percent_of_strongest": null, "kinetic_energy_and_motion": "Pt 62%, Sn 24%"}, {"frequency_cm-1": 143, "symmetry": "B1", "area_percent_of_strongest": null, "kinetic_energy_and_motion": "Pt 55%, Sn 35%"}, {"frequency_cm-1": 151, "symmetry": "A1", "area_percent_of_strongest": null, "kinetic_energy_and_motion": "Se 50%, Sn 47%"}, {"frequency_cm-1": 156, "symmetry": "A1", "area_percent_of_strongest": null, "kinetic_energy_and_motion": "Se 54%, Sn 29%, Pt 17%"}, {"frequency_cm-1": 157, "symmetry": "B1", "area_percent_of_strongest": null, "kinetic_energy_and_motion": "Sn 53%, Se 46%"}, {"frequency_cm-1": 163, "symmetry": "A2", "area_percent_of_strongest": null, "kinetic_energy_and_motion": "Se 63%, Sn 33%"}, {"frequency_cm-1": 164, "symmetry": "B2", "area_percent_of_strongest": null, "kinetic_energy_and_motion": "Se 57%, Sn 38%"}, {"frequency_cm-1": 184, "symmetry": "B2", "area_percent_of_strongest": null, "kinetic_energy_and_motion": "Se 58%, Sn 29%; stretches Pt–Se"}, {"frequency_cm-1": 185, "symmetry": "A1", "area_percent_of_strongest": null, "kinetic_energy_and_motion": "Sn 37%, Se 33%, Pt 30%; stretches Pt–Se"}, {"frequency_cm-1": 187, "symmetry": "B1", "area_percent_of_strongest": null, "kinetic_energy_and_motion": "Se 79%, Sn 16%; stretches Pt–Se"}, {"frequency_cm-1": 188, "symmetry": "A2", "area_percent_of_strongest": null, "kinetic_energy_and_motion": "Se 77%, Sn 19%; stretches Pt–Se"}, {"frequency_cm-1": 191, "symmetry": "B2", "area_percent_of_strongest": null, "kinetic_energy_and_motion": "Se 45%, Sn 39%, Pt 16%; stretches Pt–Se"}, {"frequency_cm-1": 193, "symmetry": "B1", "area_percent_of_strongest": null, "kinetic_energy_and_motion": "Sn 39%, Pt 31%, Se 30%; stretches Pt–Se"}, {"frequency_cm-1": 196, "symmetry": "A1", "area_percent_of_strongest": null, "kinetic_energy_and_motion": "Se 55%, Sn 27%, Pt 17%; stretches Pt–Se"}, {"frequency_cm-1": 198, "symmetry": "A2", "area_percent_of_strongest": null, "kinetic_energy_and_motion": "Se 39%, Sn 33%, Pt 28%; stretches Pt–Se"}, {"frequency_cm-1": 199, "symmetry": "A1", "area_percent_of_strongest": null, "kinetic_energy_and_motion": "Se 54%, Sn 27%, Pt 19%; stretches Sn–Se"}, {"frequency_cm-1": 204, "symmetry": "B1", "area_percent_of_strongest": null, "kinetic_energy_and_motion": "Sn 43%, Pt 29%, Se 28%; stretches Pt–Se"}, {"frequency_cm-1": 204, "symmetry": "A2", "area_percent_of_strongest": null, "kinetic_energy_and_motion": "Sn 58%, Pt 31%"}, {"frequency_cm-1": 205, "symmetry": "B2", "area_percent_of_strongest": null, "kinetic_energy_and_motion": "Sn 46%, Pt 37%, Se 17%; stretches Pt–Se"}, {"frequency_cm-1": 212, "symmetry": "B2", "area_percent_of_strongest": null, "kinetic_energy_and_motion": "Se 76%, Sn 23%; stretches Sn–Se"}, {"frequency_cm-1": 214, "symmetry": "A2", "area_percent_of_strongest": null, "kinetic_energy_and_motion": "Se 71%, Sn 28%; stretches Sn–Se"}, {"frequency_cm-1": 215, "symmetry": "B1", "area_percent_of_strongest": null, "kinetic_energy_and_motion": "Se 68%, Sn 30%; stretches Sn–Se"}], "optical_modes_by_where_symmetry_allows_them": {"Raman": "9A2", "Raman and infrared": "8A1 + 8B1 + 8B2"}, "mean_electronic_permittivity": 20.44}, "structure": {"cell": {"a": 6.319, "b": 6.335, "c": 6.297}, "sites": [["Pt", "4a", 0.0009, 0.2457, 0], ["Sn", "4a", 0.1207, 0.6276, 0.1201], ["Se", "4a", 0.1223, 0.1286, 0.3783]], "relaxed_in": "r²SCAN", "starting_structure": "a calculated one from the Materials Cloud three-dimensional crystals database, as copied in the data set Massive Atomic Diversity"}, "ground_state": {"method": "r²SCAN", "program": "dft", "energy_above_hull_meV_per_atom": 0, "magnetic_order": "none"}, "notes_on_the_results": {"notes": ["In r²SCAN the least direct gap is only 0.69 eV, under our limit of 0.7 eV, below which a response of third order depends strongly on the gap, and may not be converged. So the lines' areas are unsettled, and nothing that rests on them counts as a value.", "By the unsettled areas, the line of largest area, at 199 cm⁻¹ and of symmetry A1, has an efficiency of 11153 × 10⁻⁹ per cm and steradian, and 23% of the area of all the transverse lines. Together, they have 48607 × 10⁻⁹ per cm and steradian.", "The line at 196 cm⁻¹ is 66% as strong as the strongest, so the calculation's error could make them change places.", "In the vibration at 199 cm⁻¹, with the largest move of an atom taken as 0.1 Å, the first-order changes of length include −0.02 to +0.08 Å for Pt–Se (2.61 Å long), −0.06 to +0.05 Å for Pt–Sn (2.64 to 2.65 Å long) and −0.14 Å for Sn–Se (2.66 Å long).", "With a least direct gap of only 0.69 eV in r²SCAN, the Raman strengths are rough, and in our test a gap of 1.2 eV gave ZnO the wrong strongest line. They grow fast as a gap narrows, so any error in the gap shows in them, and a laser of 2.33 eV that is near the real gap, or above it, gives other strengths, by resonance.", "The remaining notes are on the crystal's structure and ground state.", "In r²SCAN, a gap as narrow as this crystal's is often half the real one, or less."]}, "run_times": {"this_property": ["r²SCAN DFPT Γ-point phonons, permittivity and Born charges with their ground state (12 atoms, 150 k-points, 576-point k-mesh for the density and further k-points of its own for the field's response): 5.6 min on 16 vCPUs (AMD EPYC).", "r²SCAN DFPT Raman tensors and χ⁽²⁾ with their ground state (12 atoms, 4×4×4 k-mesh, 9×9×9 k-mesh for the density and further k-points of its own for the field's response): 57 min on 16 vCPUs (AMD EPYC).", "Together these used 17 vCPU-hours."]}}